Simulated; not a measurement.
{"material": "amorphous Ga₂O₃ on Si₃Ge", "family": "amorphous insulators on silicon, germanium and other cubic channels", "design": {"channel": "Si3Ge", "host": "Ga", "guest": null, "share": 0.2, "nitrogen": 0}, "what": "one periodic stack of amorphous Ga₂O₃ and Si₃Ge(001), with two interfaces", "formula": "Ga56Ge24O100Si64", "method": "A stack is periodic, with two abrupt interfaces on Si₃Ge(001), and has no native oxide, interlayer, hydrogen or fixed charge. The insulator has just enough extra anions to take the electrons of the faces' cut bonds. The channel is an unstrained, ordered cell of eight atoms, and not a random alloy. The insulator was melted and quenched between the faces by the learned potential PET-MAD, with every mass set to 25 u, under restraints that keep the channel whole, its back bonds free of anions, the anions apart and the film unpolarised. Then r²SCAN relaxed it for up to about eight steps at one k-point, with the channel's inner planes held, and lined up the two sides by the potentials at their atoms. The insulator's edges are medians over 6 cells of the glass alone, which PET-MAD quenched and r²SCAN relaxed. They are from PBE0 with 1/ε∞ of exact exchange, in one snapshot of PET-MAD's zero-point and 300 K vibrations. The channel's edges are HSE06's at r²SCAN's lattice, with the valence edge raised as spin–orbit coupling raises r²SCAN's. The code is our DFT code, but for the channel's lattice and spin–orbit shift and the glass's ε∞, which are VASP's.", "check_against_measurements": {"summary": "This method failed its check, against internal photoemission from one group on 12 channels and photoemission from seven groups on silicon. Between channels, a change in the insulator's conduction edge over the channel's valence edge was 0.68 eV off (root mean square), where 0.5 was allowed and predicting no change gives 0.70. A change of insulator was 0.69 eV off for electrons, against 0.64, and 0.87 for holes, against 0.92. Without silica, both were about twice as far off as predicting no change. Against internal photoemission, the conduction edges of insulators other than silica lay 0.5 eV too low on silicon, on average, and 0.5 eV too high on germanium. Barriers for holes were 0.7 eV too high on average, and Al₂O₃'s and HfO₂'s on silicon 0.9 to 2.3 eV too high. Nine of the alloy channels weren't compared, SiGe among them. The channel's gap, which the barrier for electrons subtracts, is unchecked, as are the density, the permittivity and the bonds.", "properties": {}}, "caveats": ["The potential feels no long-range field, and it sets where the ions near the interface end up, and so the interface's dipole. Melting eight pairs again in r²SCAN moved their mean barriers by up to 0.7 eV, and the standard errors leave that out.", "A stack has a gap if r²SCAN gives it over 0.3 eV at its one k-point. The others are averaged in, and the mean is unsound if they are the majority.", "By our own rule, a cell is partly crystallised if its cations' strongest Bragg peak is over half a perfect crystal's. Glassy ones have 0.15 to 0.4 of it, and some lie between.", "The hybrid's gaps of these glasses can miss those of real films by about 2 eV either way. Silica's is 9.9 eV against a measured 8.9 (Afanas'ev and Stesmans, 2000)."], "this_stack": {"electron_barrier_ev": null, "hole_barrier_ev": null, "r2scan_gap_at_one_k_point_ev": 0.02}, "mean_of_all_stacks": {"electron_barrier_ev": null, "hole_barrier_ev": null, "percent_with_a_gap": 10.0}, "partly_crystallised": false, "strongest_bragg_peak_of_the_cations": 0.22, "mean_atom_of_the_channel_faces": {"bonds_to_insulator_anions": 2.062, "bonds_to_insulator_cations": 0.0, "bonds_along_the_face": 0.0, "share_with_under_four_bonds": 0.0}, "largest_force_left_ev_angstrom": 0.063, "quench_ps": 14.4, "structure_from_learned_potential": {"lattice_angstrom": [[10.99, 0.0, 0.0], [0.0, 10.99, 0.0], [0.0, 0.0, 33.179]], "sites_fractional": [["Si", 0.0463, 0.0133, 0.4181], ["Si", 0.2401, 0.2319, 0.4164], ["Si", 0.9799, 0.4969, 0.4163], ["Si", 0.2836, 0.7578, 0.4084], ["Si", 0.4801, 0.9721, 0.4133], ["Si", 0.7973, 0.2687, 0.4239], ["Si", 0.5292, 0.5318, 0.4181], ["Si", 0.7359, 0.7401, 0.4118], ["Ge", 0.1246, 0.3766, 0.3771], ["Si", 0.3801, 0.127, 0.3746], ["Ge", 0.1333, 0.8707, 0.3723], ["Si", 0.3919, 0.6201, 0.3698], ["Ge", 0.6324, 0.3671, 0.3816], ["Si", 0.8924, 0.1251, 0.3787], ["Ge", 0.6261, 0.8772, 0.371], ["Si", 0.8771, 0.6298, 0.3722], ["Si", 0.0024, 0.2513, 0.3329], ["Ge", 0.2555, 0.004, 0.3309], ["Si", 0.0015, 0.7514, 0.3313], ["Ge", 0.2514, 0.4989, 0.3324], ["Si", 0.5053, 0.2525, 0.3342], ["Ge", 0.7587, 0.0086, 0.3334], ["Si", 0.5038, 0.7518, 0.329], ["Ge", 0.7487, 0.4975, 0.3331], ["Si", 0.1236, 0.1264, 0.2898], ["Si", 0.3764, 0.3736, 0.2898], ["Si", 0.1236, 0.6264, 0.2898], ["Si", 0.3764, 0.8736, 0.2898], ["Si", 0.6236, 0.1264, 0.2898], ["Si", 0.8764, 0.3736, 0.2898], ["Si", 0.6236, 0.6264, 0.2898], ["Si", 0.8764, 0.8736, 0.2898], ["Si", 0.9986, 0.0014, 0.2493], ["Si", 0.2514, 0.2486, 0.2493], ["Si", 0.9986, 0.5014, 0.2493], ["Si", 0.2514, 0.7486, 0.2493], ["Si", 0.4986, 0.0014, 0.2493], ["Si", 0.7514, 0.2486, 0.2493], ["Si", 0.4986, 0.5014, 0.2493], ["Si", 0.7514, 0.7486, 0.2493], ["Ge", 0.1236, 0.3736, 0.2079], ["Si", 0.3764, 0.1264, 0.2079], ["Ge", 0.1236, 0.8736, 0.2079], ["Si", 0.3764, 0.6264, 0.2079], ["Ge", 0.6236, 0.3736, 0.2079], ["Si", 0.8764, 0.1264, 0.2079], ["Ge", 0.6236, 0.8736, 0.2079], ["Si", 0.8764, 0.6264, 0.2079], ["Si", 0.9986, 0.2486, 0.1656], ["Ge", 0.2514, 0.0014, 0.1656], ["Si", 0.9986, 0.7486, 0.1656], ["Ge", 0.2514, 0.5014, 0.1656], ["Si", 0.4986, 0.2486, 0.1656], ["Ge", 0.7514, 0.0014, 0.1656], ["Si", 0.4986, 0.7486, 0.1656], ["Ge", 0.7514, 0.5014, 0.1656], ["Si", 0.1236, 0.1264, 0.1242], ["Si", 0.3764, 0.3736, 0.1242], ["Si", 0.1236, 0.6264, 0.1242], ["Si", 0.3764, 0.8736, 0.1242], ["Si", 0.6236, 0.1264, 0.1242], ["Si", 0.8764, 0.3736, 0.1242], ["Si", 0.6236, 0.6264, 0.1242], ["Si", 0.8764, 0.8736, 0.1242], ["Si", 0.0042, 0.0001, 0.083], ["Si", 0.2507, 0.2463, 0.0838], ["Si", 0.9964, 0.5062, 0.0843], ["Si", 0.254, 0.7463, 0.0841], ["Si", 0.5017, 0.9995, 0.0806], ["Si", 0.7538, 0.2475, 0.0816], ["Si", 0.5071, 0.4997, 0.0831], ["Si", 0.7437, 0.7535, 0.0808], ["Ge", 0.1223, 0.3766, 0.0452], ["Si", 0.3742, 0.1258, 0.0411], ["Ge", 0.1351, 0.875, 0.0429], ["Si", 0.3922, 0.6356, 0.0434], ["Ge", 0.6294, 0.375, 0.039], ["Si", 0.8913, 0.1326, 0.0405], ["Ge", 0.6222, 0.8771, 0.032], ["Si", 0.8734, 0.6287, 0.0421], ["Si", 0.9943, 0.28, 0.9978], ["Ge", 0.2653, 0.9939, 0.9899], ["Si", 0.9914, 0.7636, 0.0042], ["Ge", 0.2843, 0.48, 0.0087], ["Si", 0.4836, 0.2658, 0.0004], ["Ge", 0.7929, 0.9926, 0.9934], ["Si", 0.466, 0.7702, 0.9907], ["Ge", 0.7775, 0.4866, 0.9936], ["O", 0.8327, 0.0462, 0.9446], ["Ga", 0.1529, 0.6467, 0.9322], ["O", 0.7825, 0.6929, 0.8683], ["Ga", 0.1186, 0.1761, 0.5633], ["Ga", 0.0423, 0.5004, 0.8497], ["O", 0.1334, 0.411, 0.8126], ["O", 0.3101, 0.2978, 0.4527], ["Ga", 0.2693, 0.4268, 0.9147], ["Ga", 0.6544, 0.5918, 0.6223], ["O", 0.0162, 0.9342, 0.4578], ["O", 0.574, 0.6429, 0.7273], ["Ga", 0.1545, 0.6151, 0.4841], ["Ga", 0.7725, 0.5455, 0.892], ["O", 0.6036, 0.5144, 0.5742], ["Ga", 0.5889, 0.5015, 0.7542], ["O", 0.1614, 0.7524, 0.5231], ["O", 0.5289, 0.1663, 0.5474], ["O", 0.9503, 0.9074, 0.8206], ["O", 0.9969, 0.2628, 0.5293], ["O", 0.4959, 0.5719, 0.6483], ["O", 0.959, 0.355, 0.6605], ["O", 0.6423, 0.7649, 0.6252], ["Ga", 0.8315, 0.2308, 0.5201], ["Ga", 0.9148, 0.7765, 0.856], ["O", 0.2511, 0.0869, 0.5959], ["O", 0.8002, 0.0808, 0.5483], ["O", 0.3411, 0.0134, 0.7459], ["Ga", 0.1913, 0.5794, 0.7137], ["Ga", 0.5683, 0.2247, 0.7265], ["Ga", 0.2129, 0.7395, 0.6347], ["O", 0.7007, 0.4524, 0.6544], ["Ga", 0.2971, 0.4695, 0.7975], ["O", 0.3532, 0.8587, 0.9794], ["O", 0.08, 0.1093, 0.8057], ["O", 0.8385, 0.0544, 0.7546], ["Ga", 0.0878, 0.3018, 0.6993], ["O", 0.8842, 0.3894, 0.4302], ["O", 0.5522, 0.2073, 0.9625], ["O", 0.6449, 0.887, 0.5284], ["Ga", 0.7973, 0.3135, 0.6559], ["O", 0.2034, 0.2458, 0.745], ["O", 0.46, 0.845, 0.6791], ["O", 0.0602, 0.0914, 0.893], ["O", 0.3236, 0.0914, 0.9461], ["O", 0.2024, 0.8879, 0.8276], ["Ga", 0.9816, 0.9772, 0.9332], ["O", 0.734, 0.3478, 0.5445], ["O", 0.5197, 0.3817, 0.7168], ["Ga", 0.5007, 0.8814, 0.4978], ["O", 0.4523, 0.4103, 0.5317], ["Ga", 0.4835, 0.9589, 0.7196], ["O", 0.6966, 0.6176, 0.5125], ["O", 0.062, 0.6788, 0.7182], ["O", 0.9822, 0.3026, 0.7455], ["Ga", 0.6026, 0.1248, 0.6417], ["Ga", 0.699, 0.0702, 0.7931], ["O", 0.6288, 0.9643, 0.7462], ["Ga", 0.5337, 0.4119, 0.661], ["Ga", 0.4533, 0.1854, 0.8242], ["O", 0.1428, 0.1236, 0.4297], ["Ga", 0.4538, 0.6723, 0.6925], ["O", 0.3058, 0.5205, 0.7463], ["O", 0.5138, 0.5321, 0.8029], ["O", 0.4227, 0.8076, 0.7724], ["Ga", 0.0722, 0.4607, 0.6319], ["Ga", 0.2029, 0.0854, 0.7279], ["O", 0.9152, 0.7855, 0.5291], ["O", 0.5426, 0.0036, 0.6034], ["O", 0.9034, 0.8667, 0.9833], ["O", 0.7992, 0.2246, 0.8057], ["O", 0.375, 0.9491, 0.5302], ["O", 0.8128, 0.6105, 0.5988], ["Ga", 0.7647, 0.9654, 0.7142], ["Ga", 0.1422, 0.0441, 0.6354], ["O", 0.0408, 0.6673, 0.8382], ["O", 0.2881, 0.6723, 0.6786], ["Ga", 0.7639, 0.3772, 0.827], ["O", 0.7768, 0.8062, 0.4529], ["O", 0.5313, 0.9753, 0.9113], ["Ga", 0.9799, 0.0022, 0.7772], ["O", 0.1296, 0.5152, 0.8962], ["Ga", 0.4956, 0.8534, 0.6244], ["Ga", 0.6387, 0.0379, 0.5553], ["Ga", 0.1947, 0.7296, 0.8477], ["O", 0.5029, 0.697, 0.9504], ["O", 0.4459, 0.7231, 0.5167], ["O", 0.2623, 0.2763, 0.8974], ["Ga", 0.3186, 0.3525, 0.5039], ["Ga", 0.8192, 0.2898, 0.7532], ["Ga", 0.5271, 0.5639, 0.515], ["O", 0.4783, 0.516, 0.4632], ["O", 0.0852, 0.2521, 0.9619], ["O", 0.1623, 0.444, 0.6792], ["Ga", 0.0762, 0.9837, 0.8526], ["O", 0.1493, 0.1463, 0.6791], ["O", 0.7374, 0.4319, 0.7724], ["O", 0.5668, 0.1825, 0.7804], ["Ga", 0.7732, 0.5143, 0.551], ["O", 0.0831, 0.9601, 0.7354], ["Ga", 0.0958, 0.2668, 0.7876], ["Ga", 0.3697, 0.1033, 0.556], ["Ga", 0.9269, 0.0051, 0.5766], ["Ga", 0.5525, 0.9273, 0.8612], ["O", 0.7806, 0.2099, 0.4683], ["Ga", 0.0583, 0.4186, 0.5408], ["O", 0.3764, 0.8674, 0.4226], ["O", 0.7348, 0.2426, 0.7081], ["O", 0.7456, 0.5402, 0.945], ["O", 0.2985, 0.6233, 0.8231], ["O", 0.7069, 0.9876, 0.6627], ["O", 0.6358, 0.635, 0.422], ["Ga", 0.4255, 0.6808, 0.9026], ["O", 0.2598, 0.7341, 0.9003], ["O", 0.1234, 0.0055, 0.9628], ["Ga", 0.4549, 0.6859, 0.8077], ["O", 0.4901, 0.7633, 0.8575], ["O", 0.2617, 0.2157, 0.5326], ["O", 0.1938, 0.4728, 0.5114], ["O", 0.5328, 0.9914, 0.4587], ["O", 0.8871, 0.4484, 0.8579], ["Ga", 0.3357, 0.9281, 0.7959], ["O", 0.121, 0.3675, 0.5893], ["O", 0.5115, 0.2914, 0.6225], ["O", 0.7383, 0.1994, 0.622], ["O", 0.8893, 0.3725, 0.9829], ["O", 0.2552, 0.5364, 0.9584], ["Ga", 0.3143, 0.7944, 0.5443], ["O", 0.8999, 0.858, 0.6032], ["O", 0.4092, 0.5086, 0.8929], ["O", 0.6594, 0.4393, 0.8645], ["O", 0.4226, 0.0237, 0.8308], ["O", 0.3422, 0.7915, 0.6005], ["Ga", 0.0461, 0.8773, 0.5072], ["Ga", 0.9483, 0.6902, 0.5783], ["O", 0.0844, 0.6364, 0.614], ["Ga", 0.0392, 0.83, 0.7008], ["O", 0.02, 0.5719, 0.456], ["O", 0.0141, 0.8584, 0.893], ["O", 0.0387, 0.683, 0.9667], ["O", 0.3866, 0.3408, 0.8197], ["O", 0.5066, 0.1141, 0.6897], ["Ga", 0.4773, 0.1262, 0.9213], ["Ga", 0.5657, 0.3368, 0.5688], ["O", 0.013, 0.1155, 0.6077], ["O", 0.0607, 0.0044, 0.5422], ["O", 0.3814, 0.3659, 0.9858], ["O", 0.6868, 0.9658, 0.8333], ["Ga", 0.496, 0.402, 0.8616], ["O", 0.8701, 0.8465, 0.692], ["O", 0.9469, 0.5401, 0.5429], ["Ga", 0.7615, 0.7727, 0.5056], ["Ga", 0.1775, 0.1616, 0.9271], ["Ga", 0.7814, 0.8504, 0.6417], ["O", 0.1335, 0.8816, 0.6542], ["O", 0.2515, 0.6889, 0.4494], ["O", 0.5132, 0.2303, 0.8744]]}, "structure_after_r2scan": {"lattice_angstrom": [[10.99, 0.0, 0.0], [0.0, 10.99, 0.0], [0.0, 0.0, 33.179]], "sites_fractional": [["Si", 0.035, 0.0114, 0.4175], ["Si", 0.229, 0.2268, 0.416], ["Si", 0.9678, 0.4926, 0.4153], ["Si", 0.2773, 0.7513, 0.4101], ["Si", 0.4696, 0.969, 0.4151], ["Si", 0.7848, 0.266, 0.4217], ["Si", 0.5213, 0.5288, 0.4172], ["Si", 0.7276, 0.7361, 0.4121], ["Ge", 0.1193, 0.3762, 0.3771], ["Si", 0.3728, 0.1229, 0.3753], ["Ge", 0.1286, 0.8675, 0.3735], ["Si", 0.3866, 0.6201, 0.3696], ["Ge", 0.6241, 0.3652, 0.3806], ["Si", 0.8849, 0.1233, 0.378], ["Ge", 0.6193, 0.8776, 0.3722], ["Si", 0.8708, 0.6291, 0.3718], ["Si", 0.9991, 0.2494, 0.333], ["Ge", 0.2514, 0.9996, 0.3313], ["Si", 0.9989, 0.7488, 0.3315], ["Ge", 0.2485, 0.4975, 0.3322], ["Si", 0.5, 0.2477, 0.3341], ["Ge", 0.7546, 0.0057, 0.3331], ["Si", 0.5014, 0.7503, 0.3295], ["Ge", 0.7448, 0.4954, 0.3329], ["Si", 0.1236, 0.1264, 0.2898], ["Si", 0.3764, 0.3736, 0.2898], ["Si", 0.1236, 0.6264, 0.2898], ["Si", 0.3764, 0.8736, 0.2898], ["Si", 0.6236, 0.1264, 0.2898], ["Si", 0.8764, 0.3736, 0.2898], ["Si", 0.6236, 0.6264, 0.2898], ["Si", 0.8764, 0.8736, 0.2898], ["Si", 0.9986, 0.0014, 0.2493], ["Si", 0.2514, 0.2486, 0.2493], ["Si", 0.9986, 0.5014, 0.2493], ["Si", 0.2514, 0.7486, 0.2493], ["Si", 0.4986, 0.0014, 0.2493], ["Si", 0.7514, 0.2486, 0.2493], ["Si", 0.4986, 0.5014, 0.2493], ["Si", 0.7514, 0.7486, 0.2493], ["Ge", 0.1236, 0.3736, 0.2079], ["Si", 0.3764, 0.1264, 0.2079], ["Ge", 0.1236, 0.8736, 0.2079], ["Si", 0.3764, 0.6264, 0.2079], ["Ge", 0.6236, 0.3736, 0.2079], ["Si", 0.8764, 0.1264, 0.2079], ["Ge", 0.6236, 0.8736, 0.2079], ["Si", 0.8764, 0.6264, 0.2079], ["Si", 0.9986, 0.2486, 0.1656], ["Ge", 0.2514, 0.0014, 0.1656], ["Si", 0.9986, 0.7486, 0.1656], ["Ge", 0.2514, 0.5014, 0.1656], ["Si", 0.4986, 0.2486, 0.1656], ["Ge", 0.7514, 0.0014, 0.1656], ["Si", 0.4986, 0.7486, 0.1656], ["Ge", 0.7514, 0.5014, 0.1656], ["Si", 0.1236, 0.1264, 0.1242], ["Si", 0.3764, 0.3736, 0.1242], ["Si", 0.1236, 0.6264, 0.1242], ["Si", 0.3764, 0.8736, 0.1242], ["Si", 0.6236, 0.1264, 0.1242], ["Si", 0.8764, 0.3736, 0.1242], ["Si", 0.6236, 0.6264, 0.1242], ["Si", 0.8764, 0.8736, 0.1242], ["Si", 0.0021, 0.0008, 0.0832], ["Si", 0.2493, 0.2474, 0.0846], ["Si", 0.9942, 0.5071, 0.085], ["Si", 0.2516, 0.7478, 0.0845], ["Si", 0.4985, 0.0007, 0.0807], ["Si", 0.7525, 0.2487, 0.0821], ["Si", 0.5051, 0.5007, 0.0831], ["Si", 0.7395, 0.7548, 0.0811], ["Ge", 0.1193, 0.3767, 0.0466], ["Si", 0.3684, 0.1256, 0.0414], ["Ge", 0.1284, 0.8717, 0.0428], ["Si", 0.387, 0.6355, 0.0435], ["Ge", 0.6234, 0.3715, 0.0392], ["Si", 0.8896, 0.1347, 0.0408], ["Ge", 0.6151, 0.8764, 0.0315], ["Si", 0.8657, 0.6264, 0.0433], ["Si", 0.9917, 0.2834, 0.9989], ["Ge", 0.2531, 0.9933, 0.9935], ["Si", 0.9783, 0.7635, 0.0062], ["Ge", 0.2775, 0.4804, 0.0104], ["Si", 0.4745, 0.2652, 0.001], ["Ge", 0.7828, 0.9972, 0.9967], ["Si", 0.4559, 0.7692, 0.9911], ["Ge", 0.7691, 0.4839, 0.9959], ["O", 0.8163, 0.0476, 0.947], ["Ga", 0.1269, 0.6372, 0.9337], ["O", 0.7522, 0.6939, 0.8726], ["Ga", 0.0806, 0.1691, 0.5621], ["Ga", 0.0098, 0.4958, 0.8515], ["O", 0.1014, 0.4057, 0.8148], ["O", 0.2952, 0.2918, 0.4532], ["Ga", 0.2348, 0.4176, 0.9179], ["Ga", 0.619, 0.5862, 0.6212], ["O", 0.9987, 0.9316, 0.4565], ["O", 0.5363, 0.6417, 0.7235], ["Ga", 0.1325, 0.6104, 0.4833], ["Ga", 0.7402, 0.5432, 0.8938], ["O", 0.5704, 0.5064, 0.5734], ["Ga", 0.5486, 0.5016, 0.7509], ["O", 0.1318, 0.7475, 0.5204], ["O", 0.4918, 0.1598, 0.5464], ["O", 0.9165, 0.9053, 0.8232], ["O", 0.9625, 0.2566, 0.5277], ["O", 0.4567, 0.567, 0.6456], ["O", 0.9189, 0.3474, 0.6601], ["O", 0.6058, 0.7585, 0.6257], ["Ga", 0.7977, 0.2238, 0.5184], ["Ga", 0.8846, 0.7762, 0.8598], ["O", 0.215, 0.0791, 0.5952], ["O", 0.7633, 0.0753, 0.5468], ["O", 0.301, 0.0103, 0.7456], ["Ga", 0.1508, 0.5714, 0.713], ["Ga", 0.5285, 0.2218, 0.7254], ["Ga", 0.1732, 0.7331, 0.6337], ["O", 0.6608, 0.4475, 0.6543], ["Ga", 0.271, 0.4678, 0.799], ["O", 0.3454, 0.8612, 0.9811], ["O", 0.038, 0.1086, 0.8064], ["O", 0.7994, 0.0489, 0.7553], ["Ga", 0.0467, 0.2962, 0.6991], ["O", 0.875, 0.3831, 0.4289], ["O", 0.5402, 0.2082, 0.962], ["O", 0.6091, 0.8776, 0.5276], ["Ga", 0.7571, 0.3086, 0.6559], ["O", 0.1607, 0.238, 0.7448], ["O", 0.4197, 0.8429, 0.6776], ["O", 0.0421, 0.0907, 0.8949], ["O", 0.3113, 0.088, 0.9478], ["O", 0.1698, 0.8871, 0.8292], ["Ga", 0.9653, 0.9774, 0.9364], ["O", 0.6987, 0.3395, 0.543], ["O", 0.4803, 0.3785, 0.7148], ["Ga", 0.4654, 0.8738, 0.4952], ["O", 0.4171, 0.4072, 0.5311], ["Ga", 0.4429, 0.9548, 0.7188], ["O", 0.6646, 0.6138, 0.5127], ["O", 0.0232, 0.6734, 0.7172], ["O", 0.943, 0.3066, 0.7464], ["Ga", 0.5629, 0.1176, 0.6404], ["Ga", 0.6597, 0.07, 0.7919], ["O", 0.5882, 0.9615, 0.7453], ["Ga", 0.4928, 0.4072, 0.6587], ["Ga", 0.4212, 0.183, 0.8253], ["O", 0.1323, 0.1195, 0.43], ["Ga", 0.4149, 0.6698, 0.6891], ["O", 0.2567, 0.5057, 0.7469], ["O", 0.4667, 0.5318, 0.798], ["O", 0.3871, 0.8082, 0.7731], ["Ga", 0.0326, 0.4522, 0.6308], ["Ga", 0.1603, 0.0784, 0.7274], ["O", 0.8835, 0.7812, 0.5295], ["O", 0.508, 0.9969, 0.6019], ["O", 0.8944, 0.8724, 0.9867], ["O", 0.7553, 0.2285, 0.8051], ["O", 0.3417, 0.9419, 0.5287], ["O", 0.7776, 0.6016, 0.5982], ["Ga", 0.7255, 0.9608, 0.7143], ["Ga", 0.1041, 0.038, 0.6345], ["O", 0.0088, 0.6644, 0.8423], ["O", 0.2484, 0.6644, 0.678], ["Ga", 0.723, 0.3822, 0.8267], ["O", 0.7632, 0.8017, 0.4539], ["O", 0.5143, 0.9695, 0.9115], ["Ga", 0.9401, 0.9973, 0.7788], ["O", 0.0956, 0.5051, 0.8988], ["Ga", 0.4588, 0.8473, 0.6228], ["Ga", 0.6018, 0.0305, 0.5529], ["Ga", 0.1624, 0.7293, 0.8498], ["O", 0.484, 0.6946, 0.9499], ["O", 0.4127, 0.7152, 0.5159], ["O", 0.248, 0.2704, 0.8984], ["Ga", 0.2853, 0.3446, 0.5043], ["Ga", 0.7795, 0.2955, 0.7532], ["Ga", 0.4959, 0.5587, 0.5141], ["O", 0.4671, 0.5084, 0.4615], ["O", 0.0825, 0.2641, 0.9617], ["O", 0.1215, 0.4365, 0.6785], ["Ga", 0.0437, 0.9849, 0.8538], ["O", 0.1051, 0.1389, 0.6788], ["O", 0.6956, 0.4359, 0.772], ["O", 0.5263, 0.179, 0.7793], ["Ga", 0.7391, 0.5061, 0.5501], ["O", 0.0421, 0.9534, 0.7365], ["Ga", 0.0577, 0.2665, 0.7879], ["Ga", 0.333, 0.0952, 0.555], ["Ga", 0.8892, 0.9976, 0.5754], ["Ga", 0.5214, 0.922, 0.8611], ["O", 0.7556, 0.2091, 0.4656], ["Ga", 0.0237, 0.4125, 0.5391], ["O", 0.3715, 0.8574, 0.4286], ["O", 0.6966, 0.2409, 0.7087], ["O", 0.7253, 0.5278, 0.9469], ["O", 0.2627, 0.6234, 0.8236], ["O", 0.6687, 0.9836, 0.6627], ["O", 0.6295, 0.6294, 0.4221], ["Ga", 0.3976, 0.6754, 0.9041], ["O", 0.2318, 0.7267, 0.9017], ["O", 0.1082, 0.0134, 0.965], ["Ga", 0.4182, 0.686, 0.808], ["O", 0.4588, 0.7584, 0.8581], ["O", 0.2258, 0.2085, 0.5321], ["O", 0.1619, 0.4652, 0.5108], ["O", 0.5172, 0.994, 0.4609], ["O", 0.8504, 0.4498, 0.857], ["Ga", 0.2997, 0.9287, 0.7962], ["O", 0.0811, 0.3588, 0.5883], ["O", 0.4734, 0.2858, 0.6206], ["O", 0.6991, 0.1943, 0.6223], ["O", 0.885, 0.3751, 0.9849], ["O", 0.2288, 0.5294, 0.9606], ["Ga", 0.2823, 0.7875, 0.5439], ["O", 0.8614, 0.8526, 0.603], ["O", 0.3754, 0.5044, 0.8952], ["O", 0.6199, 0.446, 0.8647], ["O", 0.3879, 0.0217, 0.8316], ["O", 0.3065, 0.7834, 0.6], ["Ga", 0.0133, 0.8707, 0.5062], ["Ga", 0.9126, 0.6831, 0.5779], ["O", 0.0456, 0.6281, 0.6134], ["Ga", 0.9997, 0.8251, 0.7005], ["O", 0.9981, 0.5699, 0.4555], ["O", 0.9878, 0.86, 0.8949], ["O", 0.0155, 0.6865, 0.9667], ["O", 0.3578, 0.339, 0.8229], ["O", 0.4678, 0.1104, 0.6887], ["Ga", 0.4625, 0.1195, 0.9235], ["Ga", 0.53, 0.3298, 0.5669], ["O", 0.9756, 0.1084, 0.6064], ["O", 0.0232, 0.9986, 0.541], ["O", 0.3737, 0.3676, 0.9868], ["O", 0.6506, 0.9627, 0.8312], ["Ga", 0.4612, 0.3886, 0.8684], ["O", 0.8306, 0.8419, 0.6923], ["O", 0.9108, 0.5324, 0.542], ["Ga", 0.7295, 0.768, 0.5057], ["Ga", 0.1635, 0.1546, 0.9291], ["Ga", 0.7438, 0.8464, 0.6417], ["O", 0.0952, 0.8759, 0.6542], ["O", 0.2374, 0.6712, 0.4479], ["O", 0.4914, 0.221, 0.8751]]}, "definitions": "The barrier for holes is the channel's valence edge less the insulator's, and that for electrons is the insulator's conduction edge less the channel's. By our own rule, the glass's valence edge passes over one filled level for every 20 anions, which in oxides usually puts it 0.2 to 0.7 eV under the highest, and with nitrogen can put it further. Its conduction edge passes over up to as many empty levels that are spread over fewer than ten atoms.", "notes_on_the_results": {"why_null": "Most of this design's stacks have no gap, so charge can cross their interfaces and pin the line-up. The mean barriers are left null, as are those of each stack with no gap."}, "run_times": ["r²SCAN and HSE06 on the channel's crystal in our DFT code (8 atoms): 120 s on 16 vCPUs (Intel Xeon).", "melt, quench and vibrations of the glass with PET-MAD, 6 runs (125 atoms): 2,142 to 2,286 s each on 4 vCPUs (AMD EPYC).", "r²SCAN relaxation of the glass in our DFT code, 6 runs (125 atoms): 135 to 645 s each on 16 vCPUs (AMD EPYC, Intel Xeon).", "levels of the glass in our DFT code, once with HSE06 and twice with dielectric-dependent PBE0, 6 runs (125 atoms): 434 to 827 s each on 16 vCPUs (AMD EPYC).", "melt and quench of the insulator on the channel with PET-MAD, 10 runs (244 atoms): 717 to 1,401 s each on 16 vCPUs (AMD EPYC, Intel Xeon).", "r²SCAN relaxation of the stack in our DFT code, 10 runs (244 atoms): 132 to 414 s each on 16 vCPUs (AMD EPYC, Intel Xeon)."]}